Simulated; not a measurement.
{"formula": "V", "space_group": "Im-3m", "property": "relaxed structure and ground state", "method": {"name": "r²SCANh", "program": "dft", "in_general": "The crystal is relaxed with density functional theory in a plane-wave PAW code, using r²SCANh, a hybrid of r²SCAN with a tenth of exact exchange, with spin. DFT starts from a learned potential's guess (PET-MAD or PET-OMat) where that lies near the starting structure, and from the starting structure too where the guess goes far. A few collinear magnetic orders are tried wherever a moment survives, and the relaxation keeps the starting symmetry unless such an order lowers it. All this is at 0 K, for perfectly ordered crystals, without zero-point energy, spin–orbit coupling, a Hubbard U or long-range dispersion forces. Here r²SCAN relaxes each crystal first and searches its magnetic orders. r²SCANh then relaxes it again on a coarser k-mesh, and its energy is corrected to the usual mesh by the change that r²SCAN shows between the two. That leaves an error of about 2 meV per atom in an insulator, and up to 20 in a metal. Where both functionals give a crystal no moments and a gap of over 0.15 eV, and r²SCAN shows that the coarser mesh displaces its structure, that is corrected in the same way."}, "notes": ["r²SCANh began from r²SCAN's result, and ran on a coarser k-mesh. Its energy is corrected to the usual mesh by the change that r²SCAN shows between the two, which in a metal leaves it uncertain by 5 to 20 meV per atom."], "caution": "Some of these results are doubtful; see the notes after them.", "structure": {"cell": {"a": 2.989}, "sites": [["V", "2a", 0, 0, 0]], "relaxed_in": "r²SCANh", "starting_structure": "a measured one from the Crystallography Open Database", "before_relaxation": {"space_group": "Im-3m", "cell": {"a": 3.026}, "sites": [["V", "2a", 0, 0, 0]]}}, "values": {"volume_Å3_per_atom": 13.35, "density_g_per_cm3": 6.33, "formation_energy_eV_per_atom": 0.0, "band_gap_eV": 0.0, "magnetic_order": "ferromagnetic", "net_spin_moment_μB_per_formula_unit": 0.71, "largest_atomic_spin_moment_μB": 0.58}, "measured": ["Measured at 300 K: a = 3.026 Å (Evans et al., Inorganic Chemistry, 2009; COD 4302557). The relaxed volume is 3.6% smaller."], "notes_on_the_results": {"notes": ["Relaxed V: space group Im-3m, 1 atom in the primitive cell, 13.35 Å³ per atom, 6.33 g/cm³", "Neighbours: V has 14 V (8 at 2.59 and 6 at 2.99 Å).", "Formation energy: 0.000 eV per atom, from bcc V (space group Im-3m, ferromagnetic in the lowest state that our search found in r²SCANh, unlike the real metal).", "Magnetism: ferromagnetic, with a net moment of 0.71 μB per formula unit (μ₀M = 0.620 T). The moments within atomic spheres, whose radii are about 0.4 of each atom's shortest bond and so grow with it, are V 0.58 μB. r²SCAN gives smaller moments or none. These came from a start with parallel high spins in r²SCANh, which ended 22 meV per atom below its run from r²SCAN's state, before any atom moved. Opposed spins of that size weren't tried, so they may lie lower.", "The d or f electrons can settle in several states. Started with a U on them, they end 22 meV per atom lower than from the usual start, before r²SCANh moves any atom, and that state is given. The U itself isn't in the result. In a magnetic alloy or element, r²SCANh has several states of the d orbitals, and one of lower symmetry may lie below this one. In our tests in HSE06 one did in four of eight such metals, by 0.04 to 0.21 eV per atom.", "r²SCAN had relaxed the crystal to 13.26 Å³ per atom.", "Band gap (r²SCANh): none, so it is a metal."], "on_the_method": {"caveats": ["The U itself isn't in the result. In a magnetic alloy or element, r²SCANh has several states of the d orbitals, and one of lower symmetry may lie below this one. In our tests in HSE06 one did in four of eight such metals, by 0.04 to 0.21 eV per atom."]}}, "run_times": {"this_calculation": ["r²SCAN single point, 9 runs: from 1 s (1 atom, 9×9×9 k-mesh, spin-polarised) to 13 s (1 atom, 15×15×15 k-mesh, spin-polarised) on 4 vCPUs (AMD EPYC), summing to 63 s.", "r²SCAN relaxation, 5 runs (1 atom): from 7 s (19×19×19 k-mesh, spin-polarised, 3 steps) to 57 s (26×26×26 k-mesh, spin-polarised, 4 steps) on 4 vCPUs, summing to 98 s.", "r²SCANh single point, 3 runs (1 atom, 15×15×15 k-mesh): from 25 s to 93 s (spin-polarised) on 16 vCPUs, summing to 3.3 min.", "r²SCANh relaxation (1 atom, 15×15×15 k-mesh, spin-polarised, 3 steps): 2.0 min on 16 vCPUs (AMD EPYC).", "Together these used 95 vCPU-minutes."]}}